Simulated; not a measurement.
{"material": "P6₃/mmc CrSb(10-10) on P6₃/mcm Zr₅Ge₃(10-10)", "family": "joints between two conductors", "design": {"substrate": "Zr5Ge3", "film": "CrSb", "fit": 1}, "method": "One abrupt interface between two stoichiometric slabs in vacuum, at 0 K, with the film strained to the substrate. Indices are on the axes of each space group's standard setting. Each crystal was relaxed beforehand in r²SCAN+rVV10 in VASP. The learned potential PET-MAD ranked its faces and endings, and with D3 chose the arrangement, and but for magnetic metals and some other magnets set the film's thinning and inner displacements and each slab's far face, which DFT holds as they are. r²SCAN+rVV10 in our DFT code (PAW, 480 eV, dipole correction) relaxed up to 6 Å on each side of the interface, and the same atoms of each slab alone, for up to three pairs of endings. The values are those of the pair with the highest work of separation less the cost of its two cuts, which is the potential's less what the bare slabs gain in DFT.", "check_against_measurements": {"summary": "The works were compared with published values for 30 pairs. The 6 pairs of solid elements, whose values rest on estimated surface energies, were 0.27 J/m² off (root mean square), but the 24 of a metal on a carbide, nitride or boride, mostly measured as liquid drops and then raised by 28% (the median by which the solid metals' calculated surface energies exceed their liquids' measured surface tensions), were 1.3 J/m² too high on average, and their differences hardly beat predicting none (1.15 against 1.26 J/m²). The work functions of 41 faces, nearly all of elements, were 0.31 eV off, and 0.11 eV too low on average. Works between other compounds, and the distance, are unchecked. About a fifth of the library was added after this comparison: most of its magnets, ordered alloys and semimetals, every crystal of over 24 atoms, and those with Pr, Nd or a noble gas.", "properties": {"work of separation": {"bar": "missed, with an error in a change of 1.18 J/m², against a bar of 0.45 and 1.44 for predicting no change", "least_change_taken_as_resolved": "1.45 J/m²"}, "contact potential": {"bar": "missed, with an error in a change of 0.41 eV, against a bar of 0.30 and 0.82 for predicting no change", "least_change_taken_as_resolved": "0.45 eV"}}}, "warnings": ["r²SCAN often makes a magnetic metal's moments too large, as it may CrSb's.", "Nothing tests how far the two crystals would react in time, or whether this interface could be grown. Other faces, endings or oxygen contents can give very different values."], "substrate": {"formula": "Zr5Ge3", "space_group": "P6_3/mcm", "lattice_lengths_A": [8.062, 8.062, 5.594], "face": "(10-10)", "cells_in_the_ending": 1, "outer_planes_before_relaxing": "Zr₂, Zr₂ at 0.6 Å, Ge₂ at 0.9 Å, Ge₂ at 2.5 Å", "on_the_relaxed_bare_face": "each element's outermost atom lies at a depth of 0.0 Å for Zr and 0.4 Å for Ge", "bare_work_function_eV": 3.58}, "film": {"formula": "CrSb", "space_group": "P6_3/mmc", "lattice_lengths_A": [4.161, 4.161, 5.501], "face": "(10-10)", "cells_in_the_ending": 1, "outer_planes_before_relaxing": "Sb, Cr₂ at 1.2 Å, Sb at 2.4 Å", "on_the_relaxed_bare_face": "each element's outermost atom lies at a depth of 0.0 Å for Sb and 1.2 Å for Cr", "space_group_note": "The group is that without the spins. The cell was relaxed in a magnetic order of lower symmetry.", "note": "The lattice lengths are the unstrained crystal's, and the bare levels the strained film's.", "bare_work_function_eV": 5.08}, "fit": "2 cells of CrSb(10-10) on 1 of Zr₅Ge₃(10-10), with [0001] along [0001], in 45.1 Å² and 64 atoms; the film is strained by +1.7% and −3.1% in the plane and +0.8% along its normal", "values": {"work_of_separation_J_per_m2": 2.79, "shortest_distance_across_A": 2.78, "contact_potential_eV": 1.49}, "standard_errors": {}, "definitions": {"work_of_separation_J_per_m2": "The energy to part the interface into two relaxed slabs, with the film still strained.", "shortest_distance_across_A": "The shortest distance between an atom of the substrate and one of the film.", "contact_potential_eV": "The film's work function less the substrate's, on the bare faces that join."}, "search": ["the learned potential PET-MAD, with D3's dispersion, relaxed 30 placings of 3 pairs of endings, and has a work of separation of 2.95 J/m² for this one", "Zr₅Ge₃ ends, before relaxing and in one cell of its face, in Zr₂, Zr₂ at 0.6 Å, Ge₂ at 0.9 Å, Ge₂ at 2.5 Å", "CrSb ends, before relaxing and in one cell of its face, in Sb, Cr₂ at 1.2 Å, Sb at 2.4 Å", "the potential has no spin, and was given V in place of Cr", "in the search, magnetic CrSb kept its bulk's structure throughout"], "other_endings": ["in the same DFT with Zr₅Ge₃ ending in Zr₂Ge₂, Zr₂ at 1.8 Å, Zr₂ at 2.3 Å, Ge₂ at 2.7 Å, which ranks 0.74 J/m² behind: contact potential +1.39 eV and work of separation 2.10 J/m², with a bare work function of 3.69 eV for Zr₅Ge₃ and Sb–Ge nearest across (its joined cell's furthest atom, of Sb, moved 0.37 Å)", "in the same DFT with Zr₅Ge₃ ending in Ge₂, Zr₂ at 0.4 Å, Zr₂ at 0.9 Å, Zr₂Ge₂ at 2.7 Å, which ranks 1.05 J/m² behind: contact potential +0.71 eV and work of separation 1.70 J/m², with a bare work function of 4.36 eV for Zr₅Ge₃ and Cr–Ge nearest across (its joined cell's furthest atom, of Ge, moved 2.51 Å; less sure, for a rearranged joined cell and the start of a reaction or of mixing)"], "bonding": "shortest distance across 2.78 Å (Sb–Ge, the film's atom first); contacts within 1.17 times their covalent radii and 0.7 Å of both atoms' shortest: Sb–Ge 2.2 per nm² at 2.78 Å, Sb–Zr 13.3 per nm² at 2.80–3.17 Å, Cr–Zr 17.7 per nm² at 3.31–3.67 Å", "magnetism": ["bulk CrSb is antiferromagnetic, with 3.4 µB on Cr, which came lowest from 6 collinear starts in VASP's r²SCAN before it was relaxed, by 107 meV for each magnetic atom; longer and non-collinear orders weren't tried, and the real crystal's may differ", "in our DFT code's spheres, which differ from VASP's, its magnetic atoms nearest the interface have 3.1 to 3.4 µB on Cr, against 3.4 µB on Cr at the bare face; inside the slab they have 3.2 µB on Cr", "CrSb's cells are counted as magnetic ones, and its slab's moments needn't cancel", "with spins started as in the bulk, the joined cell has 0.0 µB, and its parts 0.0"], "moments_of_the_structures_atoms_bohr_magnetons": [-0.0, -0.0, -0.0, -0.0, 0.0, 0.0, 0.0, -0.0, -0.0, -0.0, -0.0, -0.0, 0.0, -0.0, 0.0, 0.0, -0.0, 0.0, 0.0, -0.0, -0.0, -0.0, -0.01, 0.01, -0.0, 0.0, -0.0, 0.0, 0.04, -0.04, -0.0, -0.0, 0.0, 3.39, -3.39, 0.0, 0.0, 3.18, -3.18, -0.0, -0.0, 3.15, -3.14, 0.0, 0.0, 3.1, -3.1, -0.0, 0.0, 3.39, -3.39, 0.0, -0.0, 3.18, -3.18, -0.0, -0.0, 3.16, -3.16, 0.0, -0.0, 3.4, -3.41, -0.0], "structure": {"cell_A": [[5.594, 0.0, 0.0], [0.0, 8.062, 0.0], [0.0, 0.0, 40.32]], "symbols": "Zr Zr Ge Ge Zr Zr Zr Zr Ge Ge Ge Ge Zr Zr Zr Zr Zr Zr Ge Ge Zr Zr Zr Zr Ge Ge Ge Ge Zr Zr Zr Zr Sb Cr Cr Sb Sb Cr Cr Sb Sb Cr Cr Sb Sb Cr Cr Sb Sb Cr Cr Sb Sb Cr Cr Sb Sb Cr Cr Sb Sb Cr Cr Sb", "substrate_atoms": 32, "positions_from_the_learned_potential_A": [[1.39, 2.22, 6.64], [4.19, 5.84, 6.64], [1.4, 5.01, 6.6], [4.2, 3.06, 6.61], [1.4, 7.06, 8.33], [4.2, 1.0, 8.33], [2.8, 4.03, 8.93], [5.59, 4.03, 8.93], [4.2, 6.5, 9.27], [1.4, 1.56, 9.27], [1.4, 5.6, 10.85], [4.2, 2.46, 10.84], [2.8, 8.06, 11.23], [0.0, 8.06, 11.23], [4.2, 5.05, 11.78], [1.4, 3.01, 11.78], [1.4, 6.08, 13.55], [4.2, 1.98, 13.55], [1.4, 0.9, 13.55], [4.2, 7.16, 13.55], [1.4, 2.98, 15.36], [4.2, 4.96, 15.19], [2.79, 8.02, 15.86], [0.01, 8.03, 15.86], [4.2, 2.47, 16.25], [1.4, 5.57, 16.31], [1.4, 1.5, 17.87], [4.21, 6.35, 17.58], [2.76, 4.03, 18.31], [0.04, 4.02, 18.32], [4.2, 0.84, 18.51], [1.38, 6.97, 19.08], [1.37, 4.74, 33.72], [5.57, 6.75, 32.5], [2.77, 6.75, 32.5], [4.17, 0.7, 31.29], [1.37, 6.75, 30.08], [5.57, 0.7, 28.87], [2.77, 0.7, 28.87], [4.17, 6.75, 27.66], [1.37, 4.74, 26.45], [5.57, 6.75, 25.24], [2.77, 6.75, 25.24], [4.17, 0.7, 24.03], [1.37, 6.75, 22.82], [5.57, 4.74, 21.61], [2.77, 4.74, 21.61], [4.17, 6.75, 20.4], [1.37, 0.7, 33.72], [5.57, 2.72, 32.5], [2.77, 2.72, 32.5], [4.17, 4.74, 31.29], [1.37, 2.72, 30.08], [5.57, 4.74, 28.87], [2.77, 4.74, 28.87], [4.17, 2.72, 27.66], [1.37, 0.7, 26.45], [5.57, 2.72, 25.24], [2.77, 2.72, 25.24], [4.17, 4.74, 24.03], [1.37, 2.72, 22.82], [5.57, 0.7, 21.61], [2.77, 0.7, 21.61], [4.17, 2.72, 20.4]], "relaxed_positions_A": [[1.39, 2.22, 6.64], [4.19, 5.84, 6.64], [1.4, 5.01, 6.6], [4.2, 3.06, 6.61], [1.4, 7.06, 8.33], [4.2, 1.0, 8.33], [2.8, 4.03, 8.93], [5.59, 4.03, 8.93], [4.2, 6.5, 9.27], [1.4, 1.56, 9.27], [1.4, 5.6, 10.85], [4.2, 2.46, 10.84], [2.8, 8.06, 11.23], [0.0, 8.06, 11.23], [4.2, 5.05, 11.78], [1.4, 3.01, 11.78], [1.4, 6.08, 13.55], [4.2, 1.98, 13.55], [1.4, 0.9, 13.55], [4.2, 7.16, 13.55], [1.4, 2.99, 15.36], [4.19, 4.98, 15.19], [2.79, 8.03, 15.88], [0.01, 8.04, 15.88], [4.2, 2.47, 16.24], [1.39, 5.58, 16.31], [1.4, 1.48, 17.93], [4.21, 6.35, 17.6], [2.79, 3.97, 18.28], [0.02, 3.96, 18.3], [4.2, 0.91, 18.58], [1.38, 6.92, 18.91], [1.37, 4.75, 33.68], [5.57, 6.77, 32.47], [2.77, 6.77, 32.47], [4.17, 0.72, 31.26], [1.37, 6.77, 30.05], [5.57, 0.72, 28.84], [2.77, 0.72, 28.84], [4.17, 6.77, 27.63], [1.37, 4.75, 26.41], [5.55, 6.77, 25.22], [2.78, 6.77, 25.23], [4.17, 0.71, 23.97], [1.38, 6.78, 22.87], [5.68, 4.78, 21.59], [2.65, 4.77, 21.57], [4.17, 6.65, 20.36], [1.37, 0.72, 33.68], [5.57, 2.74, 32.47], [2.77, 2.74, 32.47], [4.17, 4.75, 31.26], [1.37, 2.74, 30.05], [5.57, 4.75, 28.84], [2.77, 4.75, 28.84], [4.17, 2.74, 27.63], [1.37, 0.72, 26.41], [5.56, 2.73, 25.21], [2.78, 2.73, 25.21], [4.16, 4.75, 23.95], [1.37, 2.71, 22.84], [5.6, 0.66, 21.56], [2.74, 0.67, 21.55], [4.19, 2.81, 20.63]], "largest_force_eV_per_A": 0.069}, "run_times": ["structure search with the learned potential PET-MAD and D3 (64 atoms): 162 s on 16 vCPUs (AMD EPYC).", "r²SCAN+rVV10 relaxation of a slab in our DFT code, 6 runs (32 to 64 atoms): 42 to 2,009 s each on 16 vCPUs (Intel Xeon).", "r²SCAN+rVV10 single point of a slab in our DFT code, 7 runs (32 to 64 atoms): 54 to 504 s each on 16 vCPUs (AMD EPYC, Intel Xeon).", "r²SCAN+rVV10 relaxation of a slab in our DFT code (64 atoms): 3,556 s on 16 vCPUs (Intel Xeon)."]}